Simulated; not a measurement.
{"formula": "C18H30O24Zn3", "space_group": "C2", "property": "refractive index and optical absorption", "method": {"name": "r²SCAN+rVV10 by independent particles, moved to HSE06's gap, without excitons, local fields, phonons or spin–orbit coupling", "program": "dft", "known_error": "In our tests on 54 crystals with direct gaps over 1.2 eV, it missed the refractive index measured below the gap by 3% on average, while Abbe numbers were about a quarter too high, and absorption near the edge was often only half the measured."}, "notes": ["Local fields would lower the index and the absorption most for light polarised perpendicular to its chains.", "Coordinates of k are in the reciprocal axes of the conventional cell.", "The remaining notes are on the crystal's structure and ground state.", "The gap in r²SCAN+rVV10 is typically 20 to 30% too narrow, by our tests."], "structure": {"cell": {"a": 17.164, "b": 12.983, "c": 6.333, "beta": 111.43}, "sites": [["Zn", "2a", 0, 0.0062, 0], ["Zn", "4c", 0.2415, 0.2102, 0.7621], ["H", "2a", 0, 0.6061, 0], ["H", "2b", 0, 0.3364, 0.5], ["H", "4c", 0.0625, 0.9334, 0.6847], ["H", "4c", 0.0746, 0.8742, 0.3392], ["H", "4c", 0.0965, 0.046, 0.7221], ["H", "4c", 0.1175, 0.8703, 0.1533], ["H", "4c", 0.1233, 0.1233, 0.4137], ["H", "4c", 0.1299, 0.3194, 0.202], ["H", "4c", 0.1315, 0.6215, 0.698], ["H", "4c", 0.1436, 0.8016, 0.8679], ["H", "4c", 0.177, 0.7697, 0.5302], ["H", "4c", 0.1971, 0.0463, 0.5609], ["H", "4c", 0.2134, 0.88, 1.0397], ["H", "4c", 0.245, 0.0798, 0.0938], ["H", "4c", 0.2232, 0.1877, 0.1752], ["H", "4c", 0.2474, 0.3461, 0.4223], ["C", "2a", 0, 0.1956, 0], ["C", "2a", 0, 0.309, 0], ["C", "2a", 0, 0.5227, 0], ["C", "2b", 0, 0.4197, 0.5], ["C", "2b", 0, 0.634, 0.5], ["C", "2b", 0, 0.7484, 0.5], ["C", "4c", 0.0735, 0.3623, 0.1138], ["C", "4c", 0.0743, 0.4727, 0.6093], ["C", "4c", 0.0741, 0.5799, 0.6098], ["C", "4c", 0.0744, 0.4694, 0.1114], ["C", "4c", 0.1527, 0.4126, 0.7247], ["C", "4c", 0.1556, 0.5246, 0.2278], ["O", "4c", 0.0656, 0.995, 0.7749], ["O", "4c", 0.0603, 0.1462, 0.1413], ["O", "4c", 0.0695, 0.7965, 0.5692], ["O", "4c", 0.0857, 0.9137, 0.2225], ["O", "4c", 0.1497, 0.3175, 0.6816], ["O", "4c", 0.1565, 0.6202, 0.1902], ["O", "4c", 0.1579, 0.1019, 0.5684], ["O", "4c", 0.1751, 0.8183, 0.0262], ["O", "4c", 0.2164, 0.459, 0.8595], ["O", "4c", 0.2178, 0.4736, 0.3552], ["O", "4c", 0.2206, 0.1482, 0.0425], ["O", "4c", 0.2353, 0.7732, 0.5444]], "relaxed_in": "r²SCAN+rVV10", "starting_structure": "a measured one from the Crystallography Open Database"}, "values": {"refractive_index_at_long_wavelengths": 1.7, "electronic_permittivity": 2.88, "refractive_index_at_589_nm": 1.74, "refractive_index_at_589_nm_by_polarisation": {"at 14° from c": 1.53, "at 35° from a": 1.82, "along b": 1.84}, "birefringence_at_long_wavelengths": 0.275, "birefringence_at_589_nm": 0.311, "abbe_number": 25, "onset_of_direct_absorption_at_1_per_μm_eV": 4.46, "onset_above_band_gap_eV": 0.07, "onset_of_direct_absorption_at_10_per_μm_eV": 4.49, "direct_absorption_at_589_nm_per_μm": 0, "efficiency_of_an_ideal_solar_cell_0.5_μm_thick_by_direct_absorption_percent": 0.0}, "ground_state": {"method": "r²SCAN+rVV10", "program": "dft", "energy_above_hull_meV_per_atom": 89, "magnetic_order": "none"}, "notes_on_the_results": {"notes": ["Every transition is moved up by 0.80 eV, which makes the least direct gap 4.46 eV, as in HSE06. The band gap in HSE06 is 4.40 eV, and without phonons nothing is absorbed between the two.", "The transition across r²SCAN+rVV10's least direct gap, at a point near k = (0.07, 0, −0.4), is weak: its Kane energy 2|p|²/m is 0.06 eV, as a mean over polarisations. The first transition at that point whose mean Kane energy is 1 eV or more lies 0.62 eV higher. But absorption is strong just above that gap, so the transition across the least direct gap doesn't describe the edge.", "Some polarisation reaches 1 per μm at 4.46 eV, and at 4.78 eV all of them do, a spread of 0.31 eV. The first polarisation lies at 54° from a and the last at 11° from c, 68° apart.", "Up to 11 eV, the mean ε₂, smoothed by 0.1 eV, has peaks of 3.6 at 5.0 eV, 2.8 at 5.8 eV, 1.1 at 7.1 eV and 1.4 at 9.4 eV.", "The onsets share the error of HSE06's gap. In our tests on crystals other than halides to which it gave 4 to 6 eV, HSE06 missed 14 measured band gaps by 0.4 eV on average, nearly always too narrow, and 28 edges of absorption by as much, either way."]}, "run_times": {"this_property": ["HSE06 single point with band energies (75 atoms, 12 k-points, bands at 5 k-points): 72 s on 32 vCPUs (Intel Xeon).", "r²SCAN+rVV10 single point with independent-particle optics (75 atoms, 36 k-points, 309 bands, k·p interpolation between the k-points): 1.7 min on 16 vCPUs (AMD EPYC).", "r²SCAN+rVV10 single point with independent-particle optics (75 atoms, 36 k-points, 1 k-point for the optics, 109 empty bands): 70 s on 16 vCPUs (AMD EPYC).", "Together these used 84 vCPU-minutes."]}}